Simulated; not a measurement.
{"formula": "LaYAu2Ga2", "space_group": "P-3m1", "property": "optical response and colour of a metal", "method": {"name": "r²SCAN", "program": "dft", "known_error": "In our tests on 21 metals, its reflectance near 633 nm missed the measured one by 4 percentage points in the median, but by 19 to 28 in copper, TiN and AuAl₂, and in an earlier test by 38 in VN."}, "notes": ["The spectrum is that of independent particles, without local fields or spin–orbit coupling. The free electrons' damping isn't calculated, but taken as 0.1 eV. The transitions between bands are smeared by 0.1 eV, and their lifetimes, which would smooth peaks and dips, are left out.", "A reflectance is a flat surface's at normal incidence, and the colour is that of its mirror reflection in daylight. They and ε are means over polarisations. The film is free-standing and has that mean ε, and the sunlight is AM1.5G. The sphere is far smaller than the wavelength, and a value for a range is a mean over photon energy. The dip is the lowest clear local minimum from 390 to 750 nm, and its place is only rough.", "r²SCAN puts the filled d bands of Au too high, so any transitions from them begin too low, in a true metal by some tenths of an eV. r²SCAN misplaces the f levels of La, so the transitions from or to them are unreliable.", "The lowest plasmon is taken as the first energy at which ε₁ rises through zero with an ε₂ under 2, or under 5 if that zero is sharp. The strongest peak of energy loss can lie far higher. Over 8 eV ε₁ often grazes zero, so the plasmon can be many eV wide, and another zero could have counted. Its energy hasn't been tested against measurement."], "values": {"unscreened_plasma_energy_of_free_electrons_eV": 3.74, "least_unscreened_plasma_energy_over_polarisations_eV": 3.57, "polarisation_of_plasmon_and_onset": "none, as they are those of the mean ε", "lowest_plasmon_eV": 12.54, "interband_onset_eV": null, "reflectance_percent": {"450 nm": 42, "550 nm": 49, "633 nm": 53, "650 nm": 52}, "permittivity_at_633_nm": {"ε1": -1.7, "ε2": 16}, "dip_in_reflectance": {"wavelength_nm": 410, "reflectance_percent": 34}, "interband_ε2": {"0.5 eV": 20, "0.75 eV": 33, "1 eV": 37, "1.25 eV": 30, "1.5 eV": 22, "2 eV": 16, "3 eV": 7.8, "5 eV": 9.3}, "plasmonic_quality_−ε1/ε2_at_633_nm": 0.11, "colour_CIELAB": {"L*": 76, "a*": -1, "b*": 9, "C*": 9}, "sunlight_absorbed_by_an_opaque_piece_percent": 46, "daylight_through_a_10_nm_film_percent": 32, "width_of_hyperbolic_range_eV": 0.0, "absorption_of_a_small_sphere_in_water_um2_per_um3": {"400 to 700 nm": 22, "700 to 1350 nm": 5.8}, "mean_interband_ε2_from_800_to_2500_nm": 30}, "structure": {"cell": {"a": 4.54, "c": 7.491}, "sites": [["La", "1a", 0, 0, 0], ["Y", "1b", 0, 0, 0.5], ["Au", "2d", "1/3", "2/3", 0.2827], ["Ga", "2d", "1/3", "2/3", 0.7175]], "relaxed_in": "r²SCAN", "starting_structure": "a calculated one from the Alexandria database"}, "ground_state": {"method": "r²SCAN", "program": "dft", "energy_above_hull_meV_per_atom": 26, "magnetic_order": "none"}, "notes_on_the_results": {"notes": ["The free electrons' plasma energy is 3.74 eV (3.8 across c and 3.6 along c). The mean ε₁ first rises through zero at 0.59 eV, but with an ε₂ of 32 that is too damped to count as a plasmon. The lowest zero that is sharp, or has little loss, is the plasmon at 12.54 eV.", "Up to 8 eV, the mean ε₂ of the transitions between bands has local peaks of 36 at 1.0 eV and 9.9 at 4.6 eV. It is already over 1 at 0.3 eV, the lowest energy that is looked at, so no onset is given. A clear window, in which it stays under 1 just above the plasmon, is looked for only where the plasmon lies under 5 eV.", "At 633 nm, by axis, ε is 0.93 + 16i across c and −6.9 + 16i along c. Depending on the polarisation, it reflects 49% across c and 60% along c, a contrast of 11 points.", "Between 0.5 and 5 eV, a small sphere of it in water absorbs with its most prominent peak at 2.80 eV, where its cross-section for each volume is 33 μm² per μm³ and ε is −0.53 + 7.2i for the polarisation that absorbs most. By 5 eV that cross-section has risen further, to 56. The sphere's plasmon needs ε₁ near −3.5 and a small ε₂.", "From 3.21 eV to 4.55 eV, ε₁ is negative for one polarisation and positive for another, and that is the widest of several such stretches. But to count as hyperbolic it has to be larger in size than ε₂ in both, and no such range is 0.05 eV wide. Within that stretch it comes nearest at 4.28 eV, where ε is 3.2 + 10i across c and −1.4 + 6.7i along c."]}, "run_times": {"this_property": ["r²SCAN single point with independent-particle optics (6 atoms, 450 k-points, 100 bands, k·p interpolation between the k-points): 46 s on 4 vCPUs (AMD EPYC)."]}}